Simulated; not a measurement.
{"formula": "Na2LiInI4", "space_group": "Cmcm", "property": "relaxed structure and formation energy", "method": {"name": "r²SCAN+rVV10", "program": "our DFT code"}, "notes": ["A learned potential took the relaxation's first steps, and DFT finished it. No distortion of lower symmetry was looked for, except any that an order of spins or orbitals brings, so the crystal may be unstable against one.", "The values with spin–orbit coupling rest on a further run, with no atom moved. All the others leave it out. In our tests on six compounds, our DFT code and VASP differed by 0.01 eV per atom on average in the coupling's effect on the formation energy.", "The hull is built from a list of measured and predicted phases of these elements, in the same method. Most of those were relaxed by a learned potential and then loosely by DFT, which in a few left the potential's cell as it was.", "A label such as I1 counts that element's sites, in the structure's order.", "The formation energy is relative to bcc Na, bcc Li, fcc In and solid I₂.", "Our list of phases has no other structure of this formula, so none was compared.", "The gap of a halide in r²SCAN+rVV10 is typically 25 to 35% too narrow, by our tests.", "With spin–orbit coupling a gap in r²SCAN+rVV10 is usually too narrow, so it needn't be nearer the real one than the gap without."], "values": {"formation_energy_eV_per_atom": -1.171, "energy_above_hull_meV_per_atom": 37, "cohesive_energy_eV_per_atom": 2.71, "band_gap_eV": 3.4, "gap_is_direct": false, "least_direct_gap_eV": 3.46, "density_g_per_cm3": 4.1, "volume_Å3_per_atom": 34.21, "magnetic_order": "none", "formation_energy_with_spin_orbit_eV_per_atom": -1.155, "band_gap_with_spin_orbit_eV": 3.29, "least_direct_gap_with_spin_orbit_eV": 3.35, "dimensions_of_bonding": 3, "is_polar": false, "nearest_neighbours_Å": {"Li–I": 2.71, "Na–I": 3.12, "In–I": 3.51}, "neighbours": {"Na": "6 I at 3.12 to 3.28 Å [NaI₆ octahedron, angles 86 to 94°]", "Li": "4 I (2 at 2.71 and 2 at 2.74 Å) [LiI₄ tetrahedron, angles 101 to 113°]", "In": "6 I (4 at 3.51 and 2 at 3.55 Å) [InI₆ trigonal prism]", "I1": "4 Na at 3.12 Å", "I2": "2 Li at 2.74 Å (113° apart), 2 Na at 3.26 Å and 2 In at 3.55 Å", "I3": "1 Li at 2.71 Å, 3 Na (1 at 3.15 and 2 at 3.28 Å) and 2 In at 3.51 Å"}, "shortest_distances_of_other_pairs_Å": {"Na–Li": 3.85}, "lowest_mixture_of_other_formulas": [{"formula": "NaI", "space_group": "Fm-3m", "share_of_atoms": 0.5, "formation_energy_eV_per_atom": -1.472, "structure_is_from": "the Materials Project"}, {"formula": "InI", "space_group": "Cmcm", "share_of_atoms": 0.25, "formation_energy_eV_per_atom": -0.522, "structure_is_from": "the Materials Project"}, {"formula": "LiI", "space_group": "Fm-3m", "share_of_atoms": 0.25, "formation_energy_eV_per_atom": -1.365, "structure_is_from": "the Materials Project"}], "energy_above_that_mixture_meV_per_atom": 37}, "structure": {"cell": {"a": 4.568, "b": 15.203, "c": 15.761}, "sites": [["Na", "8f", 0, 0.3728, 0.0548], ["Li", "4c", 0, 0.8454, 0.25], ["In", "4c", 0, 0.1232, 0.25], ["I", "4a", 0, 0, 0], ["I", "4c", 0, 0.4446, 0.25], ["I", "8f", 0, 0.2678, 0.6174]], "relaxed_in": "r²SCAN+rVV10", "before_relaxation": {"source": "a calculated one from the Alexandria database", "space_group": "Cmcm", "cell": {"a": 4.618, "b": 15.54, "c": 16.21}, "sites": [["Na", "8f", 0, 0.3734, 0.0537], ["Li", "4c", 0, 0.8458, 0.25], ["In", "4c", 0, 0.1246, 0.25], ["I", "4a", 0, 0, 0], ["I", "4c", 0, 0.4441, 0.25], ["I", "8f", 0, 0.2658, 0.6191]]}}, "notes_on_the_results": {"notes": ["Through its 6 I, Na shares edges with 5 Na, 2 Li and 1 In, and corners with 3 Na (Na–I–Na 141 to 180°), 1 Li and 6 In. Through its 4 I, Li shares edges with 4 Na and 3 In, and corners with 2 Na, 2 Li (Li–I–Li 113°) and 2 In. Through its 6 I, In shares faces with 2 In, edges with 2 Na and 3 Li, and corners with 12 Na and 2 Li.", "No moments survive from a start with parallel spins.", "The band gap is indirect, from a point near k = (0.23, 0, 0) to a point near k = (0, 1, 0.28). The least direct gap lies at a point near k = (0, 1, 0.28). Here k is in the reciprocal axes of the conventional cell."], "on_the_method": {"known_error": "On compounds with a large volume per atom in our tests, it missed measured formation enthalpies by 0.06 eV per atom and volumes by 1.7% on average. Its competing phases and elements may have used any of our builds. Put on one zero, their energies agreed within 0.13 meV per atom in nine of ten, but about one magnetic run in fifty ended in another state."}}, "run_times": {"relaxation_and_ground_state": ["The learned potential PET-MAD, first guess at the structure, which DFT may not use (16 atoms): 10 s on 4 vCPUs (Intel Xeon).", "Our DFT code, r²SCAN+rVV10 single point, 2 runs (16 atoms): 23 s (12 k-points) and 39 s (20 k-points, spin-polarised) on 4 vCPUs (Intel Xeon).", "Our DFT code, r²SCAN+rVV10 relaxation, 2 runs (16 atoms): 16 s (20 k-points, 6 steps) and 23 s (80 k-points, 2 steps) on 16 vCPUs (Intel Xeon).", "Our DFT code, r²SCAN+rVV10 single point with band energies, 3 runs (16 atoms, 24 k-points): from 11 s (bands at 30 k-points) to 15 s (bands at 29 k-points) on 16 vCPUs (Intel Xeon), summing to 40 s.", "Our DFT code, r²SCAN+rVV10+SOC single point with band energies, 2 runs (16 atoms, 12 k-points): 24 s (bands at 11 k-points) and 33 s (with a search for the band edges over many further k-points) on 16 vCPUs (Intel Xeon).", "Together these used 41 vCPU-minutes."]}}